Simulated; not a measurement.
{"formula": "Rb2AgYbCl6", "space_group": "Fm-3m", "property": "magnetic ground state among collinear orders", "method": {"name": "r²SCAN+rVV10", "program": "dft", "known_error": "On compounds of Ce, Yb and the actinides in our tests, it told rightly whether a magnet has a net moment or is an antiferromagnet in 29 of 41, and gave moments to 30 of 43 that have no magnetic order. Its competing phases and elements may have used any of our builds. Put on one zero, their energies agreed within 0.13 meV per atom in nine of ten, but about one magnetic run in fifty ended in another state."}, "notes": ["The moments are spins alone, and a site's is that within a sphere whose radius is about 0.4 of its atom's shortest bond.", "The values with spin–orbit coupling rest on a further run, with no atom moved and the spins started along c. All the others leave it out.", "r²SCAN binds trivalent Yb too weakly, by about 0.6 eV for each Yb atom beyond its usual error, and divalent YbCl₂ by 0.4, in our tests against measurement. It also puts Yb's filled 4f levels too high, which narrows the gap of a compound of divalent Yb or closes it.", "Beside the open 4f shell of trivalent Ce, Eu or Yb, the gap in r²SCAN+rVV10 usually opens at the 4f levels, and was 4 to 8 times too narrow in our tests on five oxides."], "caution": "Some of these results are doubtful; see the notes after them.", "structure": {"cell": {"a": 10.454}, "sites": [["Rb", "8c", 0.25, 0.25, 0.25], ["Ag", "4a", 0, 0, 0], ["Yb", "4b", 0.5, 0.5, 0.5], ["Cl", "24e", 0.2532, 0, 0]], "relaxed_in": "r²SCAN+rVV10", "starting_structure": "a guess, made by putting other elements into another crystal's structure, and relaxing or resizing it with learned potentials"}, "values": {"magnetic_order": "antiferromagnetic", "kind_of_order_is_decided_in_this_method": true, "net_moment_μB_per_formula_unit": 0.0, "site_moments_μB": {"Yb": [0.78, -0.78]}, "with_spin_orbit": {"sizes_of_spin_moments_μB": {"Yb": 0.7}}, "without_it_on_the_same_k_points": {"sizes_of_spin_moments_μB": {"Yb": 0.78}}, "list_of_orders": [{"order": "the ground state's order (spins opposed in all of the Yb–Yb pairs at 7.37 Å and none at 7.41 Å)", "energy_meV_per_magnetic_atom": -5.0}, {"order": "spins opposed in 1/3 of the Yb–Yb pairs at 7.37 Å and 2/3 at 7.41 Å", "energy_meV_per_magnetic_atom": -4.2}, {"order": "spins opposed in 2/3 of the Yb–Yb pairs at 7.37 Å and 2/3 at 7.41 Å", "energy_meV_per_magnetic_atom": -4.1}, {"order": "parallel spins", "energy_meV_per_magnetic_atom": 0}]}, "ground_state": {"method": "r²SCAN+rVV10", "program": "dft", "energy_above_hull_meV_per_atom": 0}, "notes_on_the_results": {"notes": ["By their coarse meshes of k-points, the list's energies can be several meV off.", "Spins are opposed in half of the Yb–Yb pairs at 7.39 Å and in all at 10.45 Å. The spins form alternating (111) layers, 6.0 Å apart.", "This is the lowest state found from 12 collinear starts. The list's distances and energies, per Yb, are from rougher runs with fewer k-points, on one structure close to the final one. With the two compared states relaxed and with the full k-points, this state lies 4.9 meV per Yb below parallel spins.", "The starting structure's symmetry leaves electrons in a partly filled degenerate level, so strains that split it were tried too, and led to this state. Parallel spins weren't found with the same distortion, so the small difference between the two may hold more than a coupling of the spins.", "Spin–orbit coupling, which the search of orders leaves out, splits an f shell's levels by itself, so the real crystal may gain nothing by distorting.", "A distortion to a lower symmetry strains the crystal by up to 0.5% and shifts atoms by up to 0.02 Å, which is averaged out in the structure that is given."]}}